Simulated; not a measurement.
{"formula": "CaZn2P2", "space_group": "P-3m1", "property": "relaxed structure and ground state", "method": {"name": "B3LYP", "program": "dft", "in_general": "The crystal is relaxed with density functional theory in a plane-wave PAW code, using B3LYP, a hybrid functional that was fitted to molecules, with a fifth of exact exchange, with spin. DFT starts from a learned potential's guess (PET-MAD or PET-OMat) where that lies near the starting structure, and from the starting structure too where the guess goes far. A few collinear magnetic orders are tried wherever a moment survives, and the relaxation keeps the starting symmetry unless such an order lowers it. All this is at 0 K, for perfectly ordered crystals, without zero-point energy, spin–orbit coupling, a Hubbard U or long-range dispersion forces. Here r²SCAN relaxes each crystal first and searches its magnetic orders. B3LYP then relaxes it again on a coarser k-mesh, and its energy is corrected to the usual mesh by the change that r²SCAN shows between the two. In HSE06, where we tested it, that leaves an error of about 2 meV per atom in an insulator, and up to 20 in a metal. Where both functionals give a crystal no moments and a gap of over 0.15 eV, and r²SCAN shows that the coarser mesh displaces its structure, that is corrected in the same way."}, "values": {"volume_Å3_per_atom": 20.04, "density_g_per_cm3": 3.86, "formation_energy_eV_per_atom": -0.851, "band_gap_eV": 2.03, "least_direct_gap_eV": 2.03, "magnetic_order": "none"}, "structure": {"cell": {"a": 4.088, "c": 6.925}, "sites": [["Ca", "1a", 0, 0, 0], ["Zn", "2d", "1/3", "2/3", 0.3647], ["P", "2d", "1/3", "2/3", 0.7378]], "relaxed_in": "B3LYP", "starting_structure": "a measured one from the Crystallography Open Database", "before_relaxation": {"space_group": "P-3m1", "cell": {"a": 4.038, "c": 6.836}, "sites": [["Ca", "1a", 0, 0, 0], ["Zn", "2d", "1/3", "2/3", 0.3682], ["P", "2d", "1/3", "2/3", 0.7394]]}}, "measured": ["Measured at an unlisted temperature: a = 4.038 Å and c = 6.836 Å (Zeitschrift für Naturforschung B 32, 753, 1977; COD 7221217). The relaxed volume is 3.8% larger. In the measured cell, the relaxed fractional coordinates put every atom within 0.03 Å of its measured place."], "notes_on_the_results": {"notes": ["Relaxed CaZn₂P₂: space group P-3m1, 5 atoms in the primitive cell, 20.04 Å³ per atom, 3.86 g/cm³", "Neighbours: Ca has 6 P at 2.98 Å [CaP₆ octahedron, angles 87 to 93°]. Zn has 4 P (3 at 2.46 and 1 at 2.58 Å) and 3 Zn at 3.01 Å [ZnP₄ tetrahedron]. P has 4 Zn (3 at 2.46 and 1 at 2.58 Å) and 3 Ca at 2.98 Å. The shortest Ca–Zn distance is 3.46 Å.", "Formation energy: −0.851 eV per atom, from fcc Ca (space group Fm-3m), hcp Zn (space group P6_3/mmc) and black P (space group Cmce; measured enthalpies usually start from red P or else from white P, which lies higher).", "Magnetism: no moments.", "r²SCAN had relaxed the crystal to 19.00 Å³ per atom.", "Band gap (B3LYP): 2.03 eV, direct, at Γ. On this structure r²SCAN's gap is 1.20 eV, from Γ to M, and its least direct gap is 1.29 eV."]}, "run_times": {"this_calculation": ["r²SCAN single point, 4 runs (5 atoms): from 3 s (75 k-points) to 8 s (144 k-points, spin-polarised) on 4 vCPUs (AMD EPYC), summing to 22 s.", "r²SCAN relaxation (5 atoms, 144 k-points, 4 steps): 7 s on 4 vCPUs (AMD EPYC).", "B3LYP relaxation (5 atoms, 75 k-points, 5 steps): 36 s on 16 vCPUs (Intel Xeon).", "r²SCAN single point with band energies, 2 runs (5 atoms, 144 k-points): 4 s (bands at 82 k-points) and 4 s (bands at 12 k-points) on 4 vCPUs (AMD EPYC).", "B3LYP single point with band energies (5 atoms, 196 k-points, bands at 1 k-point): 16 s on 16 vCPUs (AMD EPYC).", "Together these used 16 vCPU-minutes."]}}